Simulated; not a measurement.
{"formula": "LaCu3Te3", "space_group": "R-3", "property": "effective masses", "method": {"name": "r²SCAN+rVV10 without spin–orbit coupling or phonons, as the bare bands' conductivity masses, averaged over each edge's carriers at 300 K", "program": "The DFT code and BoltzTraP2 26.3.1", "known_error": "In our tests against HSE06 with spin–orbit coupling, r²SCAN's mean masses were 8% off for the electrons of 12 semiconductors and 13% off for the holes of nine, which were mostly too light."}, "notes": ["A carrier's mass is the harmonic mean over directions.", "The distance to the next band is the least at one k-point, among the states within 0.1 eV of the edge.", "Spin–orbit coupling on its heavy atoms can change the masses markedly.", "Spin–orbit coupling splits a degenerate valence top, and can make the holes' density-of-states mass lighter.", "Coordinates of k are in the reciprocal axes of the conventional cell.", "The remaining notes are on the crystal's structure and ground state.", "r²SCAN+rVV10 puts Cu's and Ag's filled d levels too high, so such a compound's gap is typically 0.6 to 1.1 eV too narrow, and can close.", "With spin–orbit coupling a gap in r²SCAN+rVV10 is usually too narrow, so it needn't be nearer the real one than the gap without."], "values": {"electron_mass_mₑ": 0.6, "electron_masses_by_direction_mₑ": {"in the ab plane": 0.62, "along c": 0.57}, "electron_density_of_states_mass_mₑ": 1.6, "effective_density_of_conduction_states_at_300_K_per_cm3": 4.9e+19, "conduction_bottom_at": "zone-boundary point k = (0.5, 0, 0.5)", "distance_to_the_next_conduction_band_eV": 0.24, "hole_mass_mₑ": 0.44, "hole_masses_by_direction_mₑ": {"in the ab plane": 0.36, "along c": 0.79}, "hole_density_of_states_mass_mₑ": 0.83, "effective_density_of_valence_states_at_300_K_per_cm3": 1.9e+19, "valence_top_at": "Γ", "distance_to_the_next_valence_band_eV": 0.0}, "structure": {"cell": {"a": 7.476, "c": 21.628}, "sites": [["La", "6c", 0, 0, 0.166], ["Cu", "18f", 0.0087, 0.3623, 0.6241], ["Te", "18f", 0.0025, 0.3155, 0.4128]], "relaxed_in": "r²SCAN+rVV10", "starting_structure": "a calculated one from the Alexandria database"}, "ground_state": {"method": "r²SCAN+rVV10", "program": "dft", "energy_above_hull_meV_per_atom": 74, "magnetic_order": "none"}, "notes_on_the_results": {"notes": ["Two bands meet at the valence top, to within 5 meV."]}, "run_times": {"this_property": ["r²SCAN+rVV10 single point with band energies, 6 runs (14 atoms, 81 k-points): from 10 s (bands at 35 k-points) to 43 s (bands at 320 k-points) on 16 vCPUs (AMD EPYC), summing to 3.3 min.", "BoltzTraP2, band interpolation and Boltzmann transport (14 atoms, 6 bands, 777 irreducible k-points): 27 s on 4 vCPUs (Intel Xeon).", "Together these used 55 vCPU-minutes."]}}